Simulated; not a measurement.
{"formula": "SrGdAgSe2S", "space_group": "Cmcm", "property": "magnetic ground state among collinear orders", "method": {"name": "r²SCAN+rVV10", "program": "dft", "known_error": "On compounds whose moments are Gd's in our tests, it told rightly whether a magnet has a net moment or is an antiferromagnet in 74 of 88, and gave a net moment to 14 of the 68 antiferromagnets. Its competing phases and elements may have used any of our builds. Put on one zero, their energies agreed within 0.13 meV per atom in nine of ten, but about one magnetic run in fifty ended in another state."}, "notes": ["The moments are spins alone, and a site's is that within a sphere whose radius is about 0.4 of its atom's shortest bond.", "The gap in r²SCAN+rVV10 is typically 20 to 30% too narrow, by our tests."], "caution": "Some of these results are doubtful; see the notes after them.", "structure": {"cell": {"a": 4.16, "b": 13.578, "c": 10.404}, "sites": [["Ag", "4c", 0, 0.4757, 0.25], ["Sr", "4c", 0, 0.7429, 0.25], ["Gd", "4a", 0, 0, 0], ["Se", "8f", 0, 0.3554, 0.0556], ["S", "4c", 0, 0.0836, 0.25]], "relaxed_in": "r²SCAN+rVV10", "starting_structure": "a calculated one from the Open Quantum Materials Database"}, "values": {"magnetic_order": "antiferromagnetic", "kind_of_order_is_decided_in_this_method": true, "net_moment_μB_per_formula_unit": 0.0, "site_moments_μB": {"Gd": [6.98, -6.98]}, "list_of_orders": [{"order": "the ground state's order (spins opposed in all of the Gd–Gd pairs at 4.16 Å, none at 5.20 Å and half at 7.10 Å)", "energy_meV_per_magnetic_atom": -0.8}, {"order": "spins opposed in all of the Gd–Gd pairs at 4.16 Å, half at 5.20 Å and half at 7.10 Å", "energy_meV_per_magnetic_atom": -0.6}, {"order": "spins opposed in all of the Gd–Gd pairs at 4.16 Å, all at 5.20 Å and half at 7.10 Å", "energy_meV_per_magnetic_atom": -0.5}, {"order": "spins opposed in none of the Gd–Gd pairs at 4.16 Å, all at 5.20 Å and all at 7.10 Å", "energy_meV_per_magnetic_atom": -0.2}, {"order": "parallel spins", "energy_meV_per_magnetic_atom": 0}]}, "ground_state": {"method": "r²SCAN+rVV10", "program": "dft", "energy_above_hull_meV_per_atom": 7}, "notes_on_the_results": {"notes": ["By their coarse meshes of k-points, the list's energies can be several meV off.", "The lowest orders that were compared lie within 1 meV per magnetic atom of each other, so in this method the crystal would order only below about 10 K, if at all, unless other pairs of spins couple more strongly.", "Spins are opposed in all of the Gd–Gd pairs at 4.16 Å and in none at 5.20 Å. The spins form alternating (110) layers, 4.0 Å apart.", "This is the lowest state found from nine collinear starts. The list's distances and energies, per Gd, are from rougher runs with fewer k-points, on the structure relaxed from parallel spins. With the full k-points, and relaxed only where that promised a gain, this state lies 0.6 meV per Gd below parallel spins. Relaxing this order promised next to no gain, so its structure is the one to which the parallel start relaxed. The list leaves out further states, from −0.2 up."]}}